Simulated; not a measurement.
{"formula": "BaLa5In4", "space_group": "P4/mmm", "property": "relaxed structure and formation energy", "method": {"name": "r²SCAN", "program": "dft", "known_error": "On alloys and other crystals with few anions or none in our tests, it missed measured formation enthalpies by 0.05 eV per atom and volumes by 1.5% on average. Its competing phases and elements may have used any of our builds. Put on one zero, their energies agreed within 0.13 meV per atom in nine of ten, but about one magnetic run in fifty ended in another state."}, "notes": ["The hull is built from a list of measured and predicted phases of these elements, in the same method. Most of those were relaxed by a learned potential and then loosely by DFT, which in a few left the potential's cell as it was.", "The states at the Fermi level are averaged over about 0.1 eV.", "A label such as La1 counts that element's sites, in the structure's order.", "The formation energy is relative to bcc Ba, double hcp La and tetragonal In.", "Our list of phases has no other structure of this formula, so none was compared."], "values": {"formation_energy_eV_per_atom": -0.47, "energy_above_hull_meV_per_atom": 90, "cohesive_energy_eV_per_atom": 3.6, "band_gap_eV": 0.0, "states_at_fermi_level_per_eV_per_atom": 0.62, "unenhanced_sommerfeld_coefficient_mJ_per_K2_per_mol_of_atoms": 1.46, "density_g_per_cm3": 6.14, "volume_Å3_per_atom": 34.91, "magnetic_order": "none", "dimensions_of_bonding": 3, "is_polar": false, "nearest_neighbours_Å": {"La–In": 3.35, "Ba–Ba": 3.96}, "neighbours": {"Ba": "4 Ba at 3.96 Å and 8 La at 4.34 Å [cuboctahedron]", "La1": "8 In at 3.42 Å and 6 La (2 at 3.94 and 4 at 3.96 Å)", "La2": "4 In at 3.35 Å, 5 La (1 at 3.89 and 4 at 3.96 Å) and 4 Ba at 4.34 Å", "La3": "8 In (4 at 3.42 and 4 at 3.46 Å) and 6 La (1 at 3.89, 1 at 3.94 and 4 at 3.96 Å)", "In1": "8 La (4 at 3.35 and 4 at 3.46 Å)", "In2": "8 La at 3.42 Å [cube]"}, "shortest_distances_of_other_pairs_Å": {"In–In": 3.94}, "lowest_mixture_of_other_formulas": [{"formula": "La5In3", "space_group": "I4/mcm", "share_of_atoms": 0.557, "formation_energy_eV_per_atom": -0.547, "structure_is_by_analogy": true}, {"formula": "LaIn", "space_group": "I4/mmm", "share_of_atoms": 0.304, "formation_energy_eV_per_atom": -0.66, "structure_is_from": "our own calculations"}, {"formula": "Ba28In11", "space_group": "Imm2", "share_of_atoms": 0.139, "formation_energy_eV_per_atom": -0.395, "structure_is_by_analogy": true}], "energy_above_that_mixture_meV_per_atom": 90}, "structure": {"cell": {"a": 3.956, "c": 22.305}, "sites": [["Ba", "1a", 0, 0, 0], ["La", "1d", 0.5, 0.5, 0.5], ["La", "2h", 0.5, 0.5, 0.1489], ["La", "2h", 0.5, 0.5, 0.3233], ["In", "2g", 0, 0, 0.2317], ["In", "2g", 0, 0, 0.4116]], "relaxed_in": "r²SCAN", "before_relaxation": {"source": "a calculated one from the Alexandria database", "space_group": "P4/mmm", "cell": {"a": 3.931, "c": 22.251}, "sites": [["Ba", "1a", 0, 0, 0], ["La", "1d", 0.5, 0.5, 0.5], ["La", "2h", 0.5, 0.5, 0.1432], ["La", "2h", 0.5, 0.5, 0.3206], ["In", "2g", 0, 0, 0.2279], ["In", "2g", 0, 0, 0.4101]]}}, "notes_on_the_results": {"notes": ["DFT reaches this structure both by itself and after a learned potential has taken the relaxation's first steps. No distortion of lower symmetry was looked for, except any that an order of spins or orbitals brings, so the crystal may be unstable against one.", "No lower state came from starting with parallel or opposed spins. The first, coarse run had moments, which died in the relaxation."]}, "run_times": {"relaxation_and_ground_state": ["The learned potential PET-MAD, first guess at the structure, which DFT may not use (10 atoms): 15 s on 4 vCPUs (AMD EPYC).", "r²SCAN single point, 9 runs (10 atoms): from 15 s (162 k-points, light settings) to 1.7 min (98 k-points, spin-polarised, light settings) on 4 vCPUs (Intel Xeon), summing to 5.8 min.", "r²SCAN single point, 3 runs (20 atoms, spin-polarised, light settings): from 22 s (50 k-points) to 31 s (81 k-points) on 16 vCPUs (Intel Xeon), summing to 76 s.", "r²SCAN relaxation, 3 runs (10 atoms, 128 k-points, spin-polarised): from 15 s (5 steps) to 74 s (11 steps) on 16 vCPUs, summing to 1.9 min.", "r²SCAN relaxation (10 atoms, 50 k-points, 4 steps): 27 s on 4 vCPUs (Intel Xeon).", "r²SCAN single point with band energies (10 atoms, 128 k-points, bands at 77 k-points): 17 s on 16 vCPUs (Intel Xeon).", "Together these used 81 vCPU-minutes."]}}